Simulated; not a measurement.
{"formula": "BaMgAu2Ga", "space_group": "I-4m2", "property": "plasma frequency and Fermi velocity", "method": {"name": "r²SCAN", "program": "The DFT code and BoltzTraP2 26.3.1", "known_error": "In our tests on 28 metals, its plasma frequencies missed the measured ones by 13% in the median and were mostly too high, most of all in the magnets Fe and FeSn, at 1.7 and 2.6 times the measured."}, "notes": ["BoltzTraP2 interpolated the bands from 380 irreducible k-points. The sums over the Fermi surface are at 300 K, without spin–orbit coupling. The plasma frequency is Drude's, unscreened. All electrons are taken to have one mean free path λ, which isn't calculated. Correlations that make electrons heavier are left out."], "values": {"plasma_frequency_eV": 4.63, "rms_fermi_velocity_1e5_m_per_s": 6.41, "resistivity_times_mean_free_path_1e-16_ohm_m2": 15.7, "lowest_plasma_frequency_eV": 3.36, "highest_plasma_frequency_eV": 5.15, "resistivity_times_mean_free_path_along_best_axis_1e-16_ohm_m2": 12.8, "resistivity_times_mean_free_path_along_worst_axis_1e-16_ohm_m2": 28.9}, "structure": {"cell": {"a": 4.454, "c": 12.108}, "sites": [["Ba", "2a", 0, 0, 0], ["Mg", "2c", 0, 0.5, 0.25], ["Au", "4e", 0, 0, 0.3763], ["Ga", "2d", 0, 0.5, 0.75]], "relaxed_in": "r²SCAN", "starting_structure": "a calculated one from the Alexandria database"}, "ground_state": {"method": "r²SCAN", "program": "dft", "energy_above_hull_meV_per_atom": 47, "magnetic_order": "none"}, "notes_on_the_results": {"notes": ["The plasma frequency is 5.15 eV in the ab plane and 3.36 along c, with a root mean square of 4.63. On their own k-mesh, these sums have 0.48 states per eV and atom at the Fermi level.", "The resistivity times λ is 12.8 × 10⁻¹⁶ Ω m² in the ab plane and 28.9 along c, with a harmonic mean of 15.7."]}, "run_times": {"this_property": ["r²SCAN single point with band energies, 4 runs (5 atoms, 400 k-points): from 17 s (bands at 87 k-points) to 26 s (bands at 320 k-points) on 4 vCPUs (AMD EPYC), summing to 91 s.", "r²SCAN single point with band energies (5 atoms, 400 k-points, bands at 380 k-points): 8 s on 16 vCPUs (AMD EPYC).", "BoltzTraP2, band interpolation and Boltzmann transport, 3 runs (5 atoms, 5 bands): from 8 s (161 irreducible k-points) to 9 s (380 irreducible k-points) on 4 vCPUs (AMD EPYC), summing to 26 s.", "Together these used 9.9 vCPU-minutes."]}}